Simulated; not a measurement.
{"formula": "NaH", "space_group": "Fm-3m", "property": "band gap", "method": {"name": "HSE06, without phonons or spin–orbit coupling, but for the values that name the coupling", "program": "dft"}, "caution": "The crystal's structure or ground state is in some doubt; see the notes after the results.", "values": {"band_gap_eV": 4.85, "gap_type": "indirect", "valence_top_at": "W", "conduction_bottom_at": "L", "least_direct_gap_eV": 5.81, "least_direct_gap_at": "L", "band_gap_with_spin_orbit_eV": 4.85}, "structure": {"cell": {"a": 4.796}, "sites": [["Na", "4a", 0, 0, 0], ["H", "4b", 0.5, 0.5, 0.5]], "relaxed_in": "r²SCAN", "starting_structure": "a measured one from the Crystallography Open Database"}, "ground_state": {"method": "r²SCAN", "program": "dft", "energy_above_hull_meV_per_atom": 0, "band_gap_eV": 4.4, "magnetic_order": "none"}, "notes_on_the_results": {"notes": ["Spin–orbit coupling doesn't change the gap in r²SCAN on this structure, and so is taken not to change HSE06's.", "The remaining notes are on the crystal's structure and ground state.", "Its volume ends 5% smaller than in the measured structure from which it began, which is beyond the usual error."], "on_the_method": {"known_error": "In our tests on crystals other than halides to which it gave 4 to 6 eV, HSE06 missed 14 measured band gaps by 0.4 eV on average, nearly always too narrow, and 28 edges of absorption by as much, either way."}}, "run_times": {"this_property": ["HSE06 single point with band energies (2 atoms, 6×6×6 k-mesh, bands at 1 k-point): 5 s on 16 vCPUs (AMD EPYC).", "r²SCAN+SOC single point with band energies (2 atoms, 7×7×7 k-mesh, with a search for the band edges over many further k-points): 4 s on 4 vCPUs (Intel Xeon).", "Together these used 96 vCPU-seconds.", "Of these, the runs added for a study of the band edges with spin–orbit coupling (methods run: r²SCAN+SOC) used 16 vCPU-seconds.", "A calculation may also rest on runs that weren't added for it."]}}